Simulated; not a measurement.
{"formula": "Ba3Se4I2", "space_group": "C2/c", "property": "phonon spectrum", "method": {"name": "harmonic phonons by finite displacements in r²SCAN+rVV10", "program": "The DFT code for the forces and phonopy 4.13 for the interpolation, with our own scripts for the force constants and sums", "known_error": "In our tests of r²SCAN on insulators without moments, the highest optical frequency at Γ, without any longitudinal shift, was typically 1.3% from the measured one (91 crystals) and the entropy at 298 K 1.2% (62), with nine in ten within about 6 and 4%, but one soft polar mode was 30% too low."}, "notes": ["The force constants are from frozen waves at 6 distinct wavevectors, on a superlattice that is at least 16 Å across.", "The LO–TO splitting is from Born charges and ε∞ found by perturbation theory with r²SCAN.", "The sums over the modes are given whether or not the crystal survives to each temperature, and leave out anharmonicity and thermal expansion.", "An instability between the calculated wavevectors could be missed, as could a weak one to a uniform strain.", "The Debye temperature is that of a Debye spectrum with the same mean frequency, and can lie far from the usual one, which rests on the sound waves.", "The dispersion's lines are in the reciprocal axes of the conventional cell, and run from Γ up to the wave that doubles the primitive cell. A point with * is interpolated, which is least sure for the lowest branches, and can make a real mode imaginary. At ζ = 0 the longitudinal modes have their shift for that direction.", "Wavevectors q are in the reciprocal axes of the conventional cell.", "The values leave out spin–orbit coupling.", "The remaining notes are on the crystal's structure and ground state.", "The gap in r²SCAN+rVV10 is typically 20 to 30% too narrow, by our tests."], "structure": {"cell": {"a": 15.176, "b": 10.429, "c": 8.385, "beta": 103.35}, "sites": [["Ba", "4e", 0, 0.1645, 0.25], ["Ba", "8f", 0.1727, 0.4041, 0.7436], ["Se", "8f", 0.0374, 0.3986, 0.9995], ["Se", "8f", 0.1968, 0.295, 0.3857], ["I", "8f", 0.1325, 0.0983, 0.928]], "relaxed_in": "r²SCAN+rVV10", "starting_structure": "a calculated one from the Open Quantum Materials Database"}, "values": {"has_imaginary_modes": false, "highest_frequency_cm-1": 262, "optical_frequencies_at_gamma_cm-1": [35, 40, 41, 44, 47, 48, 49, 50, 57, 58, 59, 60, 61, 61, 65, 68, 70, 74, 77, 78, 82, 82, 85, 86, 91, 92, 92, 93, 93, 96, 105, 106, 109, 118, 118, 121, 123, 124, 124, 125, 126, 132, 136, 138, 138, 146, 147, 257, 257, 262, 262], "frequencies_at_zone_boundary_cm-1": {"q = (1/2, 1/2, 0)": [24, 27, 28, 37, 37, 43, 43, 48, 48, 52, 53, 54, 56, 57, 60, 62, 62, 62, 65, 69, 70, 73, 79, 80, 82, 82, 86, 92, 93, 94, 96, 98, 99, 106, 108, 109, 111, 116, 119, 121, 124, 125, 125, 134, 138, 139, 143, 144, 146, 148, 257, 257, 261, 262], "q = (0, 0, 1/2)": [25, 25, 34, 34, 39, 39, 48, 48, 52, 52, 53, 53, 57, 57, 59, 59, 64, 64, 67, 67, 75, 75, 78, 78, 80, 80, 86, 86, 92, 92, 93, 93, 102, 102, 114, 114, 118, 118, 122, 122, 125, 125, 129, 129, 138, 138, 138, 138, 148, 148, 257, 257, 261, 261], "q = (1/2, 1/2, 1/2)": [28, 30, 34, 35, 38, 40, 41, 45, 45, 50, 51, 54, 55, 56, 57, 59, 65, 65, 68, 73, 74, 74, 77, 81, 81, 84, 84, 88, 92, 93, 96, 100, 101, 106, 110, 113, 115, 116, 121, 124, 124, 125, 126, 130, 134, 135, 139, 140, 147, 149, 257, 257, 261, 262], "q = (1, 0, 0)": [29, 30, 32, 32, 40, 43, 44, 48, 49, 49, 52, 53, 54, 60, 60, 60, 67, 68, 68, 69, 70, 74, 76, 79, 82, 84, 85, 86, 90, 92, 93, 96, 103, 105, 110, 111, 113, 116, 118, 122, 124, 125, 129, 131, 134, 136, 138, 144, 150, 152, 257, 257, 261, 261], "q = (1, 0, 1/2)": [29, 29, 37, 37, 38, 38, 41, 41, 47, 47, 54, 54, 55, 55, 60, 60, 65, 65, 72, 72, 74, 74, 76, 76, 80, 80, 91, 91, 92, 92, 99, 99, 106, 106, 110, 110, 110, 110, 122, 122, 123, 123, 129, 129, 135, 135, 141, 141, 149, 149, 257, 257, 262, 262]}, "dispersion_cm-1": {"(ζ, 0, 0)": {"ζ = 0": [0, 0, 0, 35, 41, 44, 47, 47, 48, 49, 51, 57, 58, 59, 60, 61, 61, 65, 68, 70, 74, 78, 78, 82, 82, 85, 86, 91, 92, 92, 93, 96, 96, 105, 106, 110, 118, 118, 121, 123, 124, 124, 125, 131, 136, 138, 138, 146, 147, 154, 257, 257, 262, 262], "ζ = 1/2*": [18, 18, 33, 33, 40, 43, 45, 46, 48, 49, 50, 52, 56, 59, 59, 60, 61, 66, 71, 72, 72, 74, 79, 81, 84, 86, 87, 90, 91, 91, 92, 94, 98, 104, 108, 111, 114, 117, 122, 122, 123, 124, 129, 131, 136, 136, 137, 145, 148, 153, 257, 257, 261, 262], "ζ = 1": [29, 30, 32, 32, 40, 43, 44, 48, 49, 49, 52, 53, 54, 60, 60, 60, 67, 68, 68, 69, 70, 74, 76, 79, 82, 84, 85, 86, 90, 92, 93, 96, 103, 105, 110, 111, 113, 116, 118, 122, 124, 125, 129, 131, 134, 136, 138, 144, 150, 152, 257, 257, 261, 261]}, "(0, ζ, 0)": {"ζ = 0": [0, 0, 0, 36, 40, 41, 45, 47, 48, 49, 50, 57, 58, 59, 60, 61, 63, 65, 68, 70, 74, 77, 79, 82, 82, 85, 87, 91, 92, 93, 93, 95, 96, 105, 106, 109, 118, 118, 122, 123, 124, 124, 126, 132, 133, 136, 138, 146, 147, 151, 257, 257, 262, 262], "ζ = 1/2*": [21, 25, 32, 35, 40, 43, 43, 45, 50, 51, 52, 54, 57, 57, 59, 59, 62, 65, 67, 69, 75, 76, 79, 79, 80, 81, 85, 90, 94, 95, 96, 99, 100, 103, 107, 110, 114, 116, 117, 122, 124, 125, 128, 133, 134, 138, 143, 146, 146, 148, 257, 257, 261, 262], "ζ = 1": [29, 30, 32, 32, 40, 43, 44, 48, 49, 49, 52, 53, 54, 60, 60, 60, 67, 68, 68, 69, 70, 74, 76, 79, 82, 84, 85, 86, 90, 92, 93, 96, 103, 105, 110, 111, 113, 116, 118, 122, 124, 125, 129, 131, 134, 136, 138, 144, 150, 152, 257, 257, 261, 261]}, "(0, 0, ζ)": {"ζ = 0": [0, 0, 0, 35, 41, 41, 44, 47, 48, 49, 51, 57, 58, 60, 60, 61, 61, 65, 68, 70, 74, 77, 78, 82, 82, 85, 86, 91, 92, 92, 93, 95, 96, 105, 106, 118, 118, 119, 121, 123, 124, 125, 125, 127, 136, 138, 138, 146, 147, 147, 257, 257, 262, 262], "ζ = 1/4*": [14, 19, 28, 33, 37, 42, 45, 48, 50, 50, 51, 54, 56, 58, 59, 61, 64, 67, 70, 72, 73, 76, 76, 80, 83, 83, 85, 88, 90, 94, 94, 95, 98, 101, 112, 116, 116, 121, 122, 122, 125, 125, 126, 128, 135, 137, 139, 144, 146, 148, 257, 257, 261, 262], "ζ = 1/2": [25, 25, 34, 34, 39, 39, 48, 48, 52, 52, 53, 53, 57, 57, 59, 59, 64, 64, 67, 67, 75, 75, 78, 78, 80, 80, 86, 86, 92, 92, 93, 93, 102, 102, 114, 114, 118, 118, 122, 122, 125, 125, 129, 129, 138, 138, 138, 138, 148, 148, 257, 257, 261, 261]}}, "density_of_states": {"bin_width_cm-1": 20, "percent_of_modes": [1, 9, 19, 16, 16, 12, 15, 6, 0, 0, 0, 0, 4, 4]}, "mean_frequency_cm-1": 98, "mean_frequency_by_element_cm-1": {"Ba": 83, "Se": 127, "I": 62}, "debye_temperature_of_the_mean_frequency_K": 188, "widest_gap_cm-1": 99, "branch_groups": [{"branches": 50, "range_cm-1": [0, 158], "kinetic_energy_percent": {"Se": 40, "Ba": 36, "I": 24}}, {"branches": 4, "range_cm-1": [257, 262], "kinetic_energy_percent": {"Se": 100}}], "zero_point_energy_meV_per_atom": 18.3, "vibrational_free_energy_meV_per_atom": {"50 K": 16, "100 K": 8, "200 K": -24, "298 K": -68, "600 K": -248, "1000 K": -545}, "vibrational_entropy_J_per_K_mol_atoms": {"50 K": 10.2, "100 K": 22.5, "200 K": 38.1, "298 K": 47.7, "600 K": 64.9, "1000 K": 77.6}, "isochoric_heat_capacity_J_per_K_mol_atoms": {"50 K": 14.4, "100 K": 20.8, "200 K": 23.7, "298 K": 24.3, "600 K": 24.8, "1000 K": 24.9}, "isochoric_specific_heat_at_298_K_J_per_g_K": 0.223, "mean_on_site_force_constant_N_per_m": {"Ba": 66, "Se": 96, "I": 32}, "rms_displacement_along_one_axis_at_298_K_Å": {"Ba": 0.13, "Se": 0.129, "I": 0.153}, "rms_displacement_along_one_axis_at_0_K_Å": {"Ba": 0.043, "Se": 0.048, "I": 0.05}, "rms_displacement_by_axis_at_298_K_Å": {"Ba": {"a": 0.129, "b": 0.132, "c": 0.132}, "Se": {"a": 0.121, "b": 0.128, "c": 0.137}, "I": {"a": 0.166, "b": 0.134, "c": 0.169}}}, "ground_state": {"method": "r²SCAN+rVV10", "program": "dft", "energy_above_hull_meV_per_atom": 0, "magnetic_order": "none"}, "notes_on_the_results": {"notes": ["The optical frequencies at Γ are without the shift of the longitudinal modes, which takes none above the highest.", "The zone's boundary is listed only where a wave doubles the cell. The softest mode there has 43% of its kinetic energy on Ba, 34% on Se and 23% on I."]}, "run_times": {"this_property": ["r²SCAN+rVV10 single point, 125 runs: from 11 s (18 atoms, 48 k-points) to 2.2 min (36 atoms, 24 k-points) on 16 vCPUs, summing to 97 min.", "r²SCAN DFPT permittivity and Born charges with their ground state (18 atoms, 30 k-points, further k-points of its own for the field's response): 45 s on 16 vCPUs (Intel Xeon).", "phonopy, phonon spectrum and thermal properties from given force constants (18 atoms): 4 s on 4 vCPUs (AMD EPYC).", "phonopy, phonon density of states from given force constants (18 atoms): 2 s on 4 vCPUs (AMD EPYC).", "phonopy, phonon dispersion from given force constants (18 atoms): 2 s on 4 vCPUs (AMD EPYC).", "Together these used 26 vCPU-hours."]}}